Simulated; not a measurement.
{"formula": "ScRh2Ge", "space_group": "Cmcm", "property": "optical response and colour of a metal", "method": {"name": "r²SCAN", "program": "dft", "known_error": "In our tests on 21 metals, its reflectance near 633 nm missed the measured one by 4 percentage points in the median, but by 19 to 28 in copper, TiN and AuAl₂, and in an earlier test by 38 in VN."}, "notes": ["The spectrum is that of independent particles, without local fields or spin–orbit coupling. The free electrons' damping isn't calculated, but taken as 0.1 eV. The transitions between bands are smeared by 0.1 eV, and their lifetimes, which would smooth peaks and dips, are left out.", "A reflectance is a flat surface's at normal incidence, and the colour is that of its mirror reflection in daylight. They and ε are means over polarisations. The film is free-standing and has that mean ε, and the sunlight is AM1.5G. The sphere is far smaller than the wavelength, and a value for a range is a mean over photon energy.", "The lowest plasmon is taken as the first energy at which ε₁ rises through zero with an ε₂ under 2, or under 5 if that zero is sharp. The strongest peak of energy loss can lie far higher. Over 8 eV ε₁ often grazes zero, so the plasmon can be many eV wide, and another zero could have counted. Its energy hasn't been tested against measurement."], "caution": "The crystal's structure or ground state is in some doubt; see the notes after the results.", "values": {"unscreened_plasma_energy_of_free_electrons_eV": 3.99, "least_unscreened_plasma_energy_over_polarisations_eV": 3.48, "polarisation_of_plasmon_and_onset": "along a", "lowest_plasmon_eV": 12.6, "interband_onset_eV": null, "reflectance_percent": {"450 nm": 43, "550 nm": 47, "633 nm": 51, "650 nm": 51}, "permittivity_at_633_nm": {"ε1": 4.2, "ε2": 21}, "interband_ε2": {"0.5 eV": 28, "0.75 eV": 33, "1 eV": 22, "1.25 eV": 16, "1.5 eV": 16, "2 eV": 20, "3 eV": 12, "5 eV": 11}, "colour_CIELAB": {"L*": 74, "a*": 1, "b*": 5, "C*": 5}, "sunlight_absorbed_by_an_opaque_piece_percent": 49, "daylight_through_a_10_nm_film_percent": 26, "width_of_hyperbolic_range_eV": 0.0, "absorption_of_a_small_sphere_in_water_um2_per_um3": {"400 to 700 nm": 14, "700 to 1350 nm": 6.2}, "mean_interband_ε2_from_800_to_2500_nm": 23}, "structure": {"cell": {"a": 3.1, "b": 10.925, "c": 7.324}, "sites": [["Sc", "4c", 0, 0.0257, 0.25], ["Rh", "8f", 0, 0.3673, 0.0435], ["Ge", "4c", 0, 0.7519, 0.25]], "relaxed_in": "r²SCAN", "starting_structure": "a calculated one from the Alexandria database"}, "ground_state": {"method": "r²SCAN", "program": "dft", "energy_above_hull_meV_per_atom": 58, "magnetic_order": "none"}, "notes_on_the_results": {"notes": ["The free electrons' plasma energy is 3.99 eV (4.2 along a, 3.5 along b and 4.2 along c). The plasmon is given for light polarised along a, where the crystal conducts best. That polarisation's ε₁ first rises through zero at 1.45 eV, but with an ε₂ of 15 that is too damped to count as a plasmon. The lowest zero that is sharp, or has little loss, is the plasmon at 12.60 eV.", "Up to 8 eV, the mean ε₂ of the transitions between bands has local peaks of 21 at 1.8 eV and 16 at 4.0 eV. For light polarised along a, the ε₂ of the transitions between bands is already over 1 at 0.3 eV, the lowest energy that is looked at, so no onset is given. A clear window, in which it stays under 1 just above the plasmon, is looked for only where the plasmon lies under 5 eV.", "At 633 nm, by axis, ε is −0.88 + 15i along a, 5.5 + 15i along b and 8.1 + 33i along c. Depending on the polarisation, it reflects 50% along a, 44% along b and 59% along c, a contrast of 15 points.", "The absorption of a small sphere of it in water has no strong, clear peak between 0.5 and 5 eV, but rises to 46 μm² per μm³ by 5 eV. The sphere's plasmon needs ε₁ near −3.5 and a small ε₂.", "From 4.07 eV to 5.04 eV, ε₁ is negative for one polarisation and positive for another, and that is the widest of several such stretches. But to count as hyperbolic it has to be larger in size than ε₂ in both, and no such range is 0.05 eV wide. Within that stretch it comes nearest at 4.16 eV, where ε is 1.9 + 15i along a, −2.0 + 16i along b and 1.4 + 14i along c.", "The remaining notes are on the crystal's structure and ground state.", "Another structure of this formula, one from Alexandria in space group I4/mmm, lies 40 meV per atom below the crystal."]}, "run_times": {"this_property": ["r²SCAN single point with independent-particle optics (8 atoms, 450 k-points, 225-point k-mesh for the optics, 128 bands, k·p interpolation between the k-points): 1.9 min on 4 vCPUs (Intel Xeon)."]}}